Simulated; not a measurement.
{"film": "amorphous In₂O₃", "defect": "an oxygen vacancy", "method": "Plane-wave PAW DFT in VASP 6.6.1, with the potentials In_d, Ga_d_GW, Zn, O and H, at 450 eV, in a periodic amorphous cell of about 72 metal atoms, made self-consistent at the one k-point (¼, ¼, ¼). Each run begins with a rough one in PBEsol, which in a charged cell gives a BRMIX warning, as it starts from neutral atoms. Every run is a single point at a structure that r²SCAN relaxed in our DFT code, in a cell that a learned potential had quenched. A defect's structure is a minimum from a search about one site. It needn't be the lowest there, nor its charge the stable one. The cell has one defect for about 100 O, and a uniform background cancels any charge. Its O are matched to the perfect film's by the least movement, which also names any vacant site, and a distance from the defect is from the nearest of that site and its H. r²SCAN and LAK are meta-GGAs, and HSE06 is a screened hybrid. A quadrupole coupling, as NMR sees it, is C_Q = eQV_zz/h, where V_zz is the largest principal value in size of the electric field gradient at the nucleus, with the atoms at rest and no spin. η is that tensor's asymmetry, from 0 to 1, and near 1 the sign of C_Q means little. Q is 2.85783 for ²H, −25.58 for ¹⁷O, 772 for ¹¹⁵In, 107 for ⁷¹Ga and 122 for ⁶⁷Zn, in mb (Pyykkö, Mol. Phys. 116, 1328, 2018), the last good to 8%. The cores are frozen, so their polarisation is left out. The atoms described are any H, any hydroxyl's O, the nearest metal to any H on metal and, where electrons are trapped, the nearby metal or pair of metals whose spheres gain most s electrons in r²SCAN. Beside an H, those must also match the metals that hold the electrons in our DFT code. If that leaves no O or no metal, the most changed one is added, which is that within 4 Å whose 1s level the defect moves most, up or down. In, Ga and Zn count as bonded to O within 2.65, 2.35 and 2.5 Å, and to H within 2.45, 2.2 and 2.25, and H to O within 1.3.", "film's_making": "The film is modelled by 7 cubic, periodic and stoichiometric cells of 180 atoms, with no surface and no hydrogen of their own. A learned potential cooled each from a melt, at 30 K/ps from 1,900 to 700 K, at no pressure. Most compositions were cooled more slowly, but those like this one then tend to crystallise. 5 more of this film's cells were dropped for beginning to crystallise. r²SCAN relaxed the cells to zero pressure, though a cube keeps a shear stress of about 1 GPa, and aged them: it put a vacancy (neutral, and +2) or a proton at each O, or a hydride beside each metal atom, relaxed, undid that and relaxed again, and kept any form that was over 0.04 eV lower with no O–O or metal–metal bond. A wider search can still find lower ones. A sputtered or ALD film isn't made so, and its structure may differ.", "known_errors": "Against PySCF's r²SCAN with all electrons in 11 small molecules, the gradients at In, Ga and Zn were on average 10 to 12% too small with the usual potentials, and 2 to 4% with semicore ones, which free the next s and p shells. With either they were about 4% too small at O, and 3% too large at H. In four cells of amorphous InGaZnO₄, semicore potentials raised In's by 10%, Ga's by 9% and Zn's by 4%. No value here is corrected for that. In five defects' cells with the usual potentials, a cutoff of 600 eV or four k-points moved an element's in r²SCAN by under 1% on average. No larger cell was tried, and no second code has repeated a film.", "lab_check": "Against seven measured couplings of Zn, Ga and O in crystalline oxides and hydroxides, r²SCAN's median miss was 20%, which misses our bar of 15%, LAK's 20% and HSE06's 18%. r²SCAN's were 20 to 26% too small at three Ga, 43% at the one Zn, and up to 17% too large at three O. With semicore potentials, which we tried afterwards, its median miss was 18%. We found none at In or H, or in a film.", "series": "Quadrupole couplings: oxygen vacancies in amorphous In₂O₃", "cell": {"name": "cell 6, site 176", "atoms_with_no_defect": "In72 O108", "side_Å": 13.45, "film's_density_g/cm³": 6.77}, "charge": "+2", "metals_about_the_vacant_site_in_the_perfect_film": "In4", "atoms_within_4_Å_of_the_defect_or_described_below,_by_their_numbers_in_this_cell,_xyz_in_Å": "the vacant site: 0.00 0.00 0.00; O 125: -1.03 1.13 0.82; In 48: -0.49 -0.61 2.00; O 101: 0.70 0.51 -2.13; In 42: -0.22 2.07 -1.03; In 60: 2.10 -0.81 -1.23; In 23: -1.00 -0.86 -2.33; O 153: 0.51 -2.16 -1.66; O 97: 1.57 0.12 2.37; O 149: -2.04 0.86 -1.82; O 119: -0.28 -2.70 1.26; O 158: 1.19 2.91 0.26; O 98: -2.29 -2.10 -1.05; In 13: -3.18 0.95 -0.03; O 109: 3.30 0.47 -0.13; O 94: -2.90 -0.53 1.65; In 54: 2.67 1.82 1.37; O 113: 2.70 -2.24 0.53; In 67: -0.85 -3.59 -0.62; In 61: -1.97 2.12 2.66", "nuclei": [{"nucleus": "¹⁷O of atom 101", "is": "the most changed O within 4 Å", "neighbours_(and_how_many_O_each_metal_has)": "In at 2.11 Å (6 O), In at 2.13 Å (6 O), In at 2.20 Å (5 O), In at 2.35 Å (6 O)", "from_the_defect_Å": 2.3, "in_the_perfect_film": "In at 2.17 Å (5 O), In at 2.18 Å (6 O), In at 2.25 Å (6 O), In at 2.31 Å (7 O)", "moved_from_there_Å": 0.35, "in_the_perfect_film_in_r²SCAN": {"C_Q_MHz": -1.79, "η": 0.44}, "C_Q_MHz": {"r²SCAN": 0.67, "LAK": 0.52, "HSE06": 0.81}, "η": {"r²SCAN": 0.46, "LAK": 0.79, "HSE06": 0.28}}, {"nucleus": "¹¹⁵In of atom 13", "is": "the most changed metal within 4 Å", "neighbours": "O at 2.13, 2.13, 2.18, 2.26, 2.32 and 2.32 Å; nearest metal In at 3.17 Å", "from_the_defect_Å": 3.32, "in_the_perfect_film": "O at 2.13, 2.15, 2.19, 2.22, 2.22 and 2.23 Å; nearest metal In at 3.21 Å", "moved_from_there_Å": 0.09, "in_the_perfect_film_in_r²SCAN": {"C_Q_MHz": 152, "η": 0.79}, "C_Q_MHz": {"r²SCAN": 108, "LAK": 107, "HSE06": 113}, "η": {"r²SCAN": 0.57, "LAK": 0.58, "HSE06": 0.57}}], "other_atoms_within_4_Å": {"columns": "the atom (and its neighbours), its distance from the defect in Å, C_Q in MHz in the perfect film in r²SCAN, the same here in r²SCAN, LAK and HSE06, and η here in r²SCAN", "rows": ["O 125 (In4) 1.73 -1.50 3.27 3.15 3.45 0.73", "In 48 (6 O) 2.15 -266 -189 -187 -201 0.31", "In 42 (6 O, was 7 O) 2.32 158 124 124 129 0.42", "In 60 (6 O) 2.57 -198 282 279 297 0.59", "In 23 (5 O, was 6 O) 2.68 -171 213 210 225 0.35", "O 153 (In4) 2.78 3.42 3.05 2.78 3.27 0.28", "O 97 (In4) 2.84 -1.64 -2.95 -2.79 -3.14 0.58", "O 149 (In4) 2.87 2.14 2.66 2.49 2.79 0.76", "O 119 (In4) 2.99 0.92 -2.60 -2.50 -2.73 0.31", "O 158 (In4) 3.15 2.07 2.15 2.03 2.24 0.48", "O 98 (In4) 3.28 -1.08 1.11 1.03 1.19 0.68", "O 109 (In3) 3.34 3.85 4.09 3.79 4.35 0.46", "O 94 (In4) 3.38 -1.04 -1.12 1.16 -1.18 0.98", "In 54 (6 O) 3.51 133 146 146 151 0.47", "O 113 (In4) 3.54 -0.97 -1.27 -1.13 -1.44 0.20", "In 67 (6 O) 3.74 155 174 171 182 0.73", "In 61 (5 O, was 6 O) 3.93 158 246 245 254 0.81"]}, "run_times": ["r²SCAN ground state, with core levels and field gradients, in VASP, 2 runs (179 to 180 atoms): 550 to 749 s each on 16 vCPUs (AMD EPYC).", "LAK ground state, with core levels and field gradients, in VASP (179 atoms): 912 s on 16 vCPUs (Intel Xeon).", "HSE06 ground state, with core levels and field gradients, in VASP (179 atoms): 3,123 s on 16 vCPUs (AMD EPYC)."]}